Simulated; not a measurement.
{"formula": "BaMn(BO3)2", "space_group": "R-3", "property": "lattice thermal conductivity", "of": {"temperature_K": 600}, "method": {"name": "the phonons' Boltzmann equation with three-phonon, four-phonon and isotope scattering but none by spins, and wave-like tunnelling between branches, on forces from r²SCAN+U", "program": "The DFT code, phono3py 4.13 and FourPhonon 1.3, with our own scripts for the force constants", "known_error": "In our test of r²SCAN near 300 K on 44 crystals that are bonded in three dimensions, it lay typically 13% above single crystals' measured values and 50% above polycrystals', and one in ten was off by a factor of 2. None of those was a metal or a magnet, or held hydrogen."}, "notes": ["The crystal is taken as perfectly ordered, and any mixing of its elements on one kind of site, as in a solid solution, would usually lower the conductivity, and greatly if their masses differ widely.", "The conductivity is a mean over directions, for the perfect lattice as it is at 0 K, whether or not that survives to this temperature.", "The force constants were fitted to the forces in 70 randomly displaced supercells, with Born charges found by perturbation theory with PBEsol+U, on the crystal as relaxed in that, with a U of 3.9 eV on Mn.", "The forces are those of the antiferromagnetic state that was calculated, at 0 K. Heat that the spins carry is left out, and so is their scattering of phonons. That scattering would lower the lattice's part, above all where the spins are disordered. In our test at 300 K, MnF₂, MnO and MnTe, and NiO and Fe₂O₃ with a U, came out at 0.7 to 1.4 times their measured conductivities, but Cr₂O₃ at 3.4 times.", "The strongest bonds set the cubic forces' share, which says little of a loosely held atom.", "The carriers' medians are weighted by the heat that each mode carries, and that of the free path needn't be the product of the other two. These medians follow whichever modes still carry the heat, so more scattering can raise them.", "The carriers' speed along a direction is only its part that way, and the figures that name no direction are of the mean.", "Branches are counted from the lowest at each wavevector.", "The phonons' mesh has 1,089 wavevectors, and a listed mode's share of the heat is that of all its equivalent wavevectors together. The modes nearest Γ also stand for the longer waves that the mesh misses, so their shares, and those of the lowest frequencies, depend on the mesh. The four-phonon rates are sampled at random, so the lifetime and share of a mode that is scattered mostly that way can be far off.", "Tunnelling between branches is in the conductivity, and is left out of the shares of the heat and of the medians.", "The heat capacity and the diffusivity too are the vibrations' alone.", "Wavevectors q are in the reciprocal axes of the conventional cell.", "The remaining notes are on the crystal's structure and ground state.", "In our tests on oxides, the gap in r²SCAN with a U missed measured ones by 0.5 eV on average, and was about as often too wide as too narrow.", "r²SCAN+U can choose the wrong magnetic order, or give one to a crystal that really has none."], "caution": "The crystal's structure or ground state is in some doubt; see the notes after the results.", "values": {"conductivity_W_per_m_K": 3.4, "conductivity_by_axis_W_per_m_K": {"a": 4.3, "b": 4.3, "c": 1.5}, "isotopically_pure_conductivity_W_per_m_K": 3.4, "conductivity_in_100_nm_grains_W_per_m_K": 2.7, "conductivity_by_axis_within_one_100_nm_grain_W_per_m_K": {"a": 3.5, "b": 3.5, "c": 1.1}, "frequency_below_which_heat_is_carried_in_100_nm_grains_cm-1": {"50%": 87, "90%": 374}, "percent_of_heat_by_the_lowest_three_branches_in_100_nm_grains": 51, "lattice_thermal_diffusivity_mm2_per_s": 1.1, "isochoric_heat_capacity_MJ_per_m3_K": 2.99, "heat_carriers": {"median_free_path_nm": 12, "median_speed_km_per_s": 3.2, "median_lifetime_ps": 4.6, "percent_of_heat_capacity_that_carries_half_the_heat": 0.82}, "heat_carriers_along_the_best_direction": {"median_speed_km_per_s": 2.6, "median_lifetime_ps": 3.3, "percent_of_heat_capacity_that_carries_half_the_heat": 0.84}, "heat_carriers_along_the_worst_direction": {"median_speed_km_per_s": 2.3, "median_lifetime_ps": 9.7, "percent_of_heat_capacity_that_carries_half_the_heat": 0.14}, "frequency_below_which_heat_is_carried_cm-1": {"50%": 64, "90%": 327}, "percent_of_heat_by_frequency_cm-1": {"0 to 50": 28, "50 to 100": 35, "100 to 150": 8, "150 to 200": 7, "200 to 250": 5, "250 to 300": 3, "300 to 350": 6, "350 to 400": 2, "400 to 450": 3, "over 450": 4}, "percent_of_heat_by_branch": {"1": 17, "2": 24, "3": 20, "4": 3, "5": 7, "6": 4, "7 to 30": 25}, "modes_that_carry_the_most_heat": [{"branch": 3, "at": "q = (1/11, 0, 0)", "equivalent_wavevectors": 6, "frequency_cm-1": 54, "speed_km_per_s": 6.8, "lifetime_ps": 14, "percent_of_heat": 8.3}, {"branch": 2, "at": "q = (1/11, 0, 0)", "equivalent_wavevectors": 6, "frequency_cm-1": 34, "speed_km_per_s": 4.5, "lifetime_ps": 22, "percent_of_heat": 5.6}, {"branch": 2, "at": "q = (1/11, 0, 1/3)", "equivalent_wavevectors": 6, "frequency_cm-1": 30, "speed_km_per_s": 3.8, "lifetime_ps": 24, "percent_of_heat": 3.6}, {"branch": 3, "at": "q = (0, 0, 1/3)", "equivalent_wavevectors": 2, "frequency_cm-1": 33, "speed_km_per_s": 5.0, "lifetime_ps": 32, "percent_of_heat": 3.2}, {"branch": 3, "at": "q = (0, 1/11, 1/3)", "equivalent_wavevectors": 6, "frequency_cm-1": 57, "speed_km_per_s": 5.8, "lifetime_ps": 8.9, "percent_of_heat": 3.2}, {"branch": 2, "at": "q = (0, 1/11, 1/3)", "equivalent_wavevectors": 6, "frequency_cm-1": 40, "speed_km_per_s": 4.8, "lifetime_ps": 12, "percent_of_heat": 3.0}, {"branch": 3, "at": "q = (1/11, 0, 1/3)", "equivalent_wavevectors": 6, "frequency_cm-1": 64, "speed_km_per_s": 6.1, "lifetime_ps": 5.9, "percent_of_heat": 2.2}, {"branch": 1, "at": "q = (1/11, 0, 1/3)", "equivalent_wavevectors": 6, "frequency_cm-1": 27, "speed_km_per_s": 3.0, "lifetime_ps": 21, "percent_of_heat": 1.9}], "heat_capacity_weighted_anharmonic_linewidth_percent_of_frequency": 3.3, "cubic_forces_at_classical_thermal_displacements_percent_of_harmonic": 20, "four_phonon_percent_of_heat_carrying_phonons_scattering": 17, "tunnelling_percent_of_conductivity": 13}, "structure": {"cell": {"a": 4.866, "c": 17.244}, "sites": [["Ba", "3a", 0, 0, 0], ["Mn", "3b", 0, 0, 0.5], ["B", "6c", 0, 0, 0.225], ["O", "18f", 0.0217, 0.4296, 0.8975]], "relaxed_in": "r²SCAN+U (U = 1.7 eV on Mn)", "starting_structure": "a calculated one from the Alexandria database"}, "ground_state": {"method": "r²SCAN+U", "program": "dft", "energy_above_hull_meV_per_atom": 21, "magnetic_order": "antiferromagnetic", "kind_of_order_is_decided_in_this_method": false}, "notes_on_the_results": {"notes": ["The conductivity would be 20% higher without four-phonon scattering, and 1% lower in the relaxation-time approximation.", "Our own correction for the longest sound waves, which phono3py's mesh samples poorly, gives 12% of the conductivity.", "The grains' walls are taken to scatter every phonon. The conductivity in grains includes 0.43 W/(m K) of tunnelling, which was calculated again with the walls' scattering added to the modes' widths. The values by axis within one grain include tunnelling.", "Tunnelling isn't calculated again for the mean values without four-phonon scattering and with one isotope of each element, but is held at 0.43 W/(m K).", "By the fitted force constants, the lowest optical mode at Γ is 106 cm⁻¹, moving the atoms mostly perpendicular to c, with 54% of its kinetic energy on Ba, 28% on O and 14% on Mn; and the lowest mode of the waves that double the cell, at q = (0, 0, 3/2), is 65 cm⁻¹, moving the atoms mostly perpendicular to c, with 88% of its kinetic energy on Ba and 11% on O. A mode can be low because its atoms are heavy, so these shares needn't show which atom is held most loosely.", "A separate calculation of its harmonic spectrum, by frozen waves, found no imaginary mode at its own wavevectors.", "The remaining notes are on the crystal's structure and ground state.", "The magnetic order is undecided, since the lowest states are too close to rank with confidence.", "The gap depends on the order: in r²SCAN+U and on the same k-points, another state, with a net moment of 3.0 μB per formula unit, has a gap that is 0.08 eV narrower."]}, "run_times": {"this_property": ["Drawing of randomly displaced supercells: 2 s on 4 vCPUs (AMD EPYC).", "r²SCAN+U single point, 74 runs (spin-polarised): from 7 s (60 atoms, 4 k-points) to 40 s (100 atoms, 2×2×2 k-mesh) on 16 vCPUs, summing to 18 min.", "PBEsol+U single point (20 atoms, 49 k-points, spin-polarised): 8 s on 4 vCPUs (AMD EPYC).", "PBEsol+U single point (20 atoms, 200 k-points, spin-polarised): 9 s on 16 vCPUs (AMD EPYC).", "PBEsol+U relaxation (20 atoms, 49 k-points, spin-polarised, 6 steps): 9 s on 16 vCPUs (AMD EPYC).", "PBEsol+U single point with band energies, 2 runs (20 atoms, 200 k-points, spin-polarised): 11 s (bands at 26 k-points) and 18 s (bands at 68 k-points) on 16 vCPUs (AMD EPYC).", "PBEsol+U DFPT permittivity and Born charges with their ground state (20 atoms, 98 k-points, further k-points of its own for the field's response, spin-polarised): 30 s on 16 vCPUs (AMD EPYC).", "phono3py and FourPhonon, phonon Boltzmann transport with three-phonon scattering and randomly sampled four-phonon processes, after a fit of force constants to given forces (10 atoms, 1,089 three-phonon q-points): 4.8 min on 16 vCPUs (AMD EPYC).", "Together these used 6.6 vCPU-hours."]}}